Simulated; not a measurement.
{"formula": "SrAu2BiSb", "space_group": "P2_1/m", "property": "optical response and colour of a metal", "method": {"name": "r²SCAN+rVV10", "program": "dft", "known_error": "In our tests on 21 metals, its reflectance near 633 nm missed the measured one by 4 percentage points in the median, but by 19 to 28 in copper, TiN and AuAl₂, and in an earlier test by 38 in VN."}, "notes": ["The spectrum is that of independent particles, without local fields or spin–orbit coupling. The free electrons' damping isn't calculated, but taken as 0.1 eV. The transitions between bands are smeared by 0.1 eV, and their lifetimes, which would smooth peaks and dips, are left out.", "A reflectance is a flat surface's at normal incidence, and the colour is that of its mirror reflection in daylight. They and ε are means over polarisations. The film is free-standing and has that mean ε, and the sunlight is AM1.5G. The sphere is far smaller than the wavelength, and a value for a range is a mean over photon energy. The dip is the lowest clear local minimum from 390 to 750 nm, and its place is only rough.", "r²SCAN+rVV10 puts the filled d bands of Au too high, so any transitions from them begin too low, in a true metal by some tenths of an eV.", "The lowest plasmon is taken as the first energy at which ε₁ rises through zero with an ε₂ under 2, or under 5 if that zero is sharp. The strongest peak of energy loss can lie far higher. Over 8 eV ε₁ often grazes zero, so the plasmon can be many eV wide, and another zero could have counted. Its energy hasn't been tested against measurement."], "values": {"unscreened_plasma_energy_of_free_electrons_eV": 3.93, "least_unscreened_plasma_energy_over_polarisations_eV": 1.89, "polarisation_of_plasmon_and_onset": "in the direction in which the crystal conducts best", "lowest_plasmon_eV": 11.72, "interband_onset_eV": null, "reflectance_percent": {"450 nm": 49, "550 nm": 48, "633 nm": 48, "650 nm": 49}, "permittivity_at_633_nm": {"ε1": 4.9, "ε2": 19}, "dip_in_reflectance": {"wavelength_nm": 520, "reflectance_percent": 47}, "interband_ε2": {"0.5 eV": 30, "0.75 eV": 25, "1 eV": 17, "1.25 eV": 14, "1.5 eV": 17, "2 eV": 18, "3 eV": 18, "5 eV": 6.5}, "colour_CIELAB": {"L*": 75, "a*": 1, "b*": -1, "C*": 2}, "sunlight_absorbed_by_an_opaque_piece_percent": 48, "daylight_through_a_10_nm_film_percent": 25, "width_of_hyperbolic_range_eV": 0.0, "absorption_of_a_small_sphere_in_water_um2_per_um3": {"400 to 700 nm": 13, "700 to 1350 nm": 6.3}, "mean_interband_ε2_from_800_to_2500_nm": 20}, "structure": {"cell": {"a": 4.848, "b": 4.654, "c": 11.672, "beta": 90.45}, "sites": [["Sr", "2e", 0.2203, 0.25, 0.2329], ["Au", "2e", 0.2233, 0.25, 0.6555], ["Au", "2e", 0.826, 0.25, 0.0099], ["Bi", "2e", 0.7427, 0.25, 0.5009], ["Sb", "2e", 0.326, 0.25, 0.8778]], "relaxed_in": "r²SCAN+rVV10", "starting_structure": "a calculated one, made by putting other elements into a structure from the Materials Project or the Crystallography Open Database and relaxing it with the learned potential PET-OMat"}, "ground_state": {"method": "r²SCAN+rVV10", "program": "dft", "energy_above_hull_meV_per_atom": 43, "magnetic_order": "none"}, "notes_on_the_results": {"notes": ["The free electrons' plasma energy is 3.93 eV (4.7 along b, 4.5 along a and 1.9 along c). The plasmon is given for light polarised in the direction in which the crystal conducts best. That polarisation's ε₁ first rises through zero at 1.62 eV, but with an ε₂ of 13 that is too damped to count as a plasmon. The lowest zero that is sharp, or has little loss, is the plasmon at 11.72 eV.", "Up to 8 eV, the mean ε₂ of the transitions between bands has local peaks of 32 at 0.6 eV and 19 at 1.8 eV. For light polarised in the direction in which the crystal conducts best, the ε₂ of the transitions between bands is already over 1 at 0.3 eV, the lowest energy that is looked at, so no onset is given. A clear window, in which it stays under 1 just above the plasmon, is looked for only where the plasmon lies under 5 eV.", "At 633 nm, by axis, ε is 1.3 + 18i at 17° from a, 3.5 + 13i along b and 9.8 + 25i at 16° from c. Depending on the polarisation, the reflectance runs from 43 to 54%, a contrast of 12 points by the unrounded values.", "The absorption of a small sphere of it in water has no strong, clear peak between 0.5 and 5 eV, but rises to 81 μm² per μm³ by 5 eV. The sphere's plasmon needs ε₁ near −3.5 and a small ε₂.", "From 0.3 eV, the lowest energy that is looked at, to 1.61 eV, ε₁ is negative for one polarisation and positive for another, and that is the widest of several such stretches. But to count as hyperbolic it has to be larger in size than ε₂ in both, and no such range is 0.05 eV wide. Within that stretch it comes nearest at 0.89 eV, where ε is −13 + 21i along a and 7.8 + 13i along c."]}, "run_times": {"this_property": ["r²SCAN+rVV10 single point with independent-particle optics (10 atoms, 240 k-points, 120-point k-mesh for the optics, 163 bands, k·p interpolation between the k-points): 58 s on 16 vCPUs (AMD EPYC)."]}}